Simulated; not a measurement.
{"formula": "KAlVF6", "space_group": "Imma", "property": "effective masses", "method": {"name": "r²SCAN+U without spin–orbit coupling or phonons, as the bare bands' conductivity masses, averaged over each edge's carriers at 300 K", "program": "The DFT code and BoltzTraP2 26.3.1"}, "notes": ["A carrier's mass is the harmonic mean over directions.", "The distance to the next band is the least at one k-point, among the states within 0.1 eV of the edge.", "The moments are held in their order, which a real crystal may have lost at 300 K. Another order, even of nearly the same energy, can halve or double a heavy mass.", "Values are capped at 50 mₑ. A heavier mass is only rough, and the interpolation's noise can make it far too light.", "These masses can depend strongly on the U, and with the same U two codes differed by a quarter in one of our tests. Real carriers in such a crystal may hop as small polarons, which are left out.", "Coordinates of k are in the reciprocal axes of the conventional cell.", "The remaining notes are on the crystal's structure and ground state.", "In our tests on five chlorides and bromides, the gap in r²SCAN with a U was up to 1.5 eV too narrow. We have tested no fluoride, whose gap may be several eV too narrow.", "r²SCAN+U can choose the wrong magnetic order, or give one to a crystal that really has none."], "caution": "Some of these results are doubtful; see the notes after them.", "structure": {"cell": {"a": 7.093, "b": 7.11, "c": 9.947}, "sites": [["K", "4e", 0, 0.25, 0.6211], ["Al", "4c", 0.25, 0.25, 0.25], ["V", "4a", 0, 0, 0], ["F", "4e", 0, 0.25, 0.2793], ["F", "4e", 0, 0.25, 0.8949], ["F", "16j", 0.2277, 0.0714, 0.1239]], "relaxed_in": "r²SCAN+U (U = 1 eV on V)", "starting_structure": "a calculated one from the Alexandria database"}, "values": {"electron_mass_mₑ": 0.6, "electron_masses_by_direction_mₑ": {"along a": 0.58, "along c": 0.6, "along b": 0.61}, "electron_density_of_states_mass_mₑ": 0.59, "effective_density_of_conduction_states_at_300_K_per_cm3": 1.2e+19, "conduction_bottom_at": "Γ", "distance_to_the_next_conduction_band_of_its_spin_eV": 1.32, "hole_mass_mₑ": "over 50", "hole_masses_by_direction_mₑ": {"along b": "over 50", "along c": "over 50", "along a": "over 50"}, "hole_density_of_states_mass_mₑ": 41, "effective_density_of_valence_states_at_300_K_per_cm3": 6.5e+21, "valence_top_at": "zone-boundary point k = (0, 0, 1)", "distance_to_the_next_valence_band_of_its_spin_eV": 0.04}, "ground_state": {"method": "r²SCAN+U", "program": "dft", "energy_above_hull_meV_per_atom": 7, "magnetic_order": "antiferromagnetic"}, "notes_on_the_results": {"notes": ["Holes, whose edge lies at the zone-boundary point k = (0, 0, 1): 190 mₑ along b, 980 along c and 1500 along a, with a harmonic mean of 430. Their density-of-states mass, with all bands and valleys, is 40.6 mₑ. At the edge's own wavevector, the next band of its spin lies 0.09 eV lower. Among the states within 0.1 eV of the edge, that vertical distance falls to about 0.04 eV.", "HSE06 puts the valence top at zone-boundary point k = (0, 0.5, 0.5), so the holes' masses may differ from these."], "on_the_method": {"known_error": "We have no test on magnets or on bands as narrow as its holes', whose masses depend strongly on the functional and the U, and whose real carriers often hop as small polarons."}}, "run_times": {"this_property": ["r²SCAN+U single point with band energies, 5 runs (18 atoms, 144 k-points, spin-polarised): from 22 s (bands at 57 k-points) to 64 s (bands at 108 k-points) on 16 vCPUs, summing to 3.6 min.", "BoltzTraP2, band interpolation and Boltzmann transport (18 atoms, 8 bands, 273 irreducible k-points): 7 s on 4 vCPUs (AMD EPYC).", "Together these used 58 vCPU-minutes."]}}